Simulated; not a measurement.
{"material": "amorphous SiO₂/largely crystalline HfO₂ with an oxide layer of 50% Al and 50% Hg", "family": "dipole layers between amorphous silica and largely crystalline hafnia", "design": {"dopant": "Hg", "codopant": "Al", "share": 50}, "added_cations_1e14_per_cm2": {"Al": 3.63, "Hg": 3.63}, "method": "Learned potentials made this structure. NEP89 quenched the two films, and PET-MAD relaxed them, and then, with every mass set to 25 u, melted the middle of the stack at 5000 K, held it at 3200 K for 4.5 ps, cooled it to 1400 K in 9 ps and then to 100 K, and relaxed it. r²SCAN at 500 eV (PAW, Γ point, dipole correction) then relaxed it for up to 12 steps, towards 0.12 eV/Å. Atoms tagged 0 stayed where the potentials put them, and those tagged 2 moved as one body. The undoped stacks' and crystalline oxides' values were calculated beforehand in the DFT code, with the same PAW files. A threshold shift is the vacuum step of a blank, which is the same stack with a layer of HfO₂, less this stack's.", "check_against_measurements": "This method missed its check: for six elements, differences between mean shifts were 0.32 V off, where 0.25 was allowed and predicting no change gives 0.44. That supports a large change's direction, and not its size. The other quantities are unchecked. Measured with Al alone, in other stacks: +40 mV for each 10¹⁴/cm² (Suarez-Segovia et al., IEEE Electron Device Letters), and +0.12 V for 0.56 nm of its oxide (Zheng et al., IEEE Transactions on Electron Devices, 2022). No measured shift was compared for Hg.", "limits": "There is no silicon channel, gate metal or fixed charge, and the layer was put at the interface by hand. The potentials have no explicit long-range electrostatics. PET-MAD's energies favour large dipoles more than r²SCAN's do, so it probably exaggerates differences between layers. The slab's free faces can set its gap. The melt's height is fixed by an assumed volume for each oxide, which the added thickness mostly repeats.", "note": "This is one small glass. Its step scatters from glass to glass by 0.6 to 1.2 V, depending on the layer, so only the mean of many is a prediction. A state's shares are as the DFT code divides it among the atoms, and another division would give other shares.", "zero_of_the_shifts": "The blank only adds HfO₂ to HfO₂, which should shift nothing, yet its vacuum step lies 0.26 ± 0.05 V from that of the stack with no layer, for an unknown cause. So the zero of these shifts is unsure by about that much, and those from the blank were mostly more negative than the measured ones.", "threshold_shift_of_all_cells_V": {"mean": -0.323, "standard_error": 0.075, "cells": 103, "mean_from_the_stack_with_no_layer": -0.052}, "r2SCAN": {"vacuum_step_hafnia_less_silica_eV": -1.182, "slab_gap_eV": 2.671, "highest_filled_state_shares": {"O": 0.95, "Si": 0.0, "Hf": 0.03, "Hg": 0.01, "Al": 0.0}, "lowest_empty_state_shares": {"O": 0.35, "Si": 0.01, "Hf": 0.04, "Hg": 0.6, "Al": 0.01}, "threshold_shift_V": -0.514, "largest_force_left_eV_per_angstrom": 0.841, "dopants": {"Al": {"effective_coordination_number": 4.33, "oxygen_bond_angstrom": 1.82, "share_of_its_oxygens_on_Si": 0.19, "share_of_its_oxygens_on_Hf": 0.88}, "Hg": {"effective_coordination_number": 2.15, "oxygen_bond_angstrom": 2.173, "share_of_its_oxygens_on_Si": 0.4, "share_of_its_oxygens_on_Hf": 0.6}}, "Si_O_Si_bridges": 44, "oxygens_on_one_Si": 8, "O_O_bonds": 1}, "structure_from_the_learned_potentials": {"cell_angstrom": [10.5, 10.5, 29.0], "elements": "O O O O O Si Si O O O O O O O Si O O Si O O O Si Si Si Si O O Si O O O Si O Si O O O O O O O Si O O O Si O Si O O Si Si O O Si O Si O O Si Si O O O Si O Si O O Si O Si O O O O Hf Hf O Hf Hf O O O O O O O O Hf O O Hf Hf O Hf O Hf Hf O O O Hf O Hf Hf O Hf O Hf O O O O Hf O Hf Hf O Hf O Hf O Hf O O O O O O O O O O O O O O O Hf Hf Hf O O O Hg Al Hg O O O Al O O Hg Al O O O Hg Al O", "tags": "000100001100000111100001011101001111100100100110101111101101001110011110211212212211111222212122211111211222112122121222111211122212112221212112111111111111111111", "positions_angstrom": [[8.595, 2.858, 5.319], [7.49, 2.323, 7.629], [4.572, 2.184, 7.914], [3.947, 7.186, 12.311], [8.938, 7.068, 8.57], [7.246, 3.088, 6.22], [4.482, 1.883, 6.324], [7.182, 4.684, 6.503], [7.912, 5.723, 10.782], [2.403, 1.266, 9.018], [0.291, 10.341, 7.984], [3.583, 8.041, 5.867], [9.866, 8.601, 6.277], [5.073, 6.066, 6.431], [10.054, 2.414, 5.921], [4.692, 8.352, 17.577], [1.828, 5.724, 12.15], [3.935, 1.791, 9.349], [4.345, 4.682, 12.386], [5.875, 2.416, 5.64], [7.478, 7.368, 6.469], [3.532, 6.531, 6.471], [8.811, 2.454, 8.551], [4.467, 8.442, 13.192], [6.568, 6.095, 7.006], [8.657, 3.641, 9.598], [2.084, 9.643, 10.584], [4.98, 1.983, 14.601], [2.935, 6.519, 7.992], [3.417, 5.425, 10.132], [10.207, 0.818, 5.583], [3.209, 9.513, 6.455], [7.575, 6.404, 15.886], [10.011, 8.507, 11.684], [7.66, 0.734, 17.911], [1.455, 0.618, 12.99], [9.019, 1.146, 9.467], [2.65, 5.409, 5.658], [6.499, 6.269, 8.627], [4.426, 0.286, 9.82], [4.184, 0.282, 6.079], [2.167, 3.931, 6.198], [0.916, 5.49, 9.634], [8.343, 9.506, 8.096], [10.048, 2.59, 7.531], [7.668, 6.782, 9.618], [3.987, 2.784, 10.622], [9.527, 10.202, 8.993], [7.914, 2.736, 16.182], [0.786, 3.398, 5.495], [3.406, 5.803, 11.717], [1.995, 9.838, 12.212], [9.899, 9.404, 10.343], [3.535, 9.659, 12.68], [0.52, 5.651, 11.195], [2.064, 4.099, 7.833], [2.934, 10.233, 9.361], [8.635, 8.707, 12.536], [1.741, 9.798, 5.859], [8.556, 4.29, 11.08], [8.673, 8.107, 7.301], [3.147, 9.31, 8.057], [10.134, 6.975, 11.276], [6.053, 8.54, 12.918], [7.167, 8.929, 11.798], [3.262, 2.797, 5.794], [2.335, 5.307, 8.904], [7.119, 8.049, 10.439], [6.944, 10.391, 11.251], [3.9, 3.138, 12.222], [10.075, 4.437, 11.661], [0.245, 10.005, 6.393], [3.958, 2.646, 23.614], [3.343, 3.04, 18.199], [2.542, 2.999, 13.068], [1.517, 2.645, 23.675], [4.042, 1.273, 19.39], [2.666, 4.395, 23.249], [9.166, 7.894, 21.66], [3.99, 7.712, 19.453], [0.078, 6.144, 22.15], [9.207, 9.65, 23.611], [7.014, 7.718, 18.314], [3.112, 6.124, 18.283], [5.266, 6.103, 20.012], [2.352, 8.746, 19.184], [10.464, 2.486, 20.028], [9.206, 2.649, 23.613], [6.765, 2.647, 23.668], [2.665, 0.895, 23.248], [6.446, 0.897, 21.85], [4.993, 9.669, 19.943], [7.912, 4.396, 23.242], [6.415, 9.654, 18.431], [1.517, 9.643, 23.673], [0.08, 2.646, 22.144], [9.169, 0.903, 21.657], [3.914, 4.69, 17.065], [3.835, 9.771, 16.282], [8.007, 5.626, 19.351], [5.16, 6.029, 16.147], [4.227, 8.503, 14.806], [2.665, 7.894, 23.25], [6.189, 0.967, 14.814], [8.741, 7.625, 19.503], [5.328, 6.147, 22.14], [6.442, 4.397, 21.851], [7.913, 7.896, 23.242], [5.917, 4.196, 17.708], [6.776, 4.525, 15.872], [3.918, 0.897, 21.663], [10.464, 0.735, 17.814], [6.766, 6.147, 23.666], [3.959, 9.649, 23.62], [1.44, 2.635, 17.523], [3.917, 7.901, 21.663], [6.438, 4.358, 19.58], [7.915, 0.897, 23.24], [1.194, 0.896, 21.859], [0.081, 9.644, 22.144], [10.35, 6.186, 20.047], [9.601, 4.296, 19.54], [9.914, 7.932, 17.913], [5.328, 2.646, 22.141], [7.934, 9.605, 19.78], [2.242, 4.119, 16.12], [8.009, 2.978, 19.482], [1.192, 4.397, 21.863], [1.519, 6.144, 23.681], [3.961, 6.147, 23.617], [9.432, 10.131, 15.391], [6.766, 9.648, 23.668], [2.153, 1.032, 18.897], [10.455, 9.877, 20.004], [9.163, 4.403, 21.658], [3.915, 4.401, 21.66], [9.207, 6.146, 23.622], [5.044, 3.416, 15.38], [1.194, 7.891, 21.862], [9.067, 0.934, 19.514], [5.327, 9.648, 22.145], [7.729, 0.53, 15.941], [4.977, 2.201, 12.989], [6.444, 7.898, 21.851], [4.786, 0.495, 17.679], [0.898, 5.632, 15.24], [6.258, 7.436, 16.639], [7.324, 1.675, 11.866], [3.605, 1.133, 15.031], [0.835, 8.75, 12.587], [7.65, 3.577, 12.178], [1.211, 10.035, 18.778], [6.7, 9.275, 16.317], [1.062, 1.726, 15.625], [9.524, 7.492, 15.37], [2.078, 1.73, 14.141], [0.161, 4.064, 17.859], [7.988, 3.315, 14.794], [1.856, 9.75, 16.639], [1.156, 6.824, 18.066], [0.384, 0.166, 16.163], [5.313, 2.657, 20.047]]}, "structure_after_r2SCAN": {"cell_angstrom": [10.5, 10.5, 29.0], "elements": "O O O O O Si Si O O O O O O O Si O O Si O O O Si Si Si Si O O Si O O O Si O Si O O O O O O O Si O O O Si O Si O O Si Si O O Si O Si O O Si Si O O O Si O Si O O Si O Si O O O O Hf Hf O Hf Hf O O O O O O O O Hf O O Hf Hf O Hf O Hf Hf O O O Hf O Hf Hf O Hf O Hf O O O O Hf O Hf Hf O Hf O Hf O Hf O O O O O O O O O O O O O O O Hf Hf Hf O O O Hg Al Hg O O O Al O O Hg Al O O O Hg Al O", "tags": "000100001100000111100001011101001111100100100110101111101101001110011110211212212211111222212122211111211222112122121222111211122212112221212112111111111111111111", "positions_angstrom": [[8.595, 2.858, 5.319], [7.49, 2.323, 7.629], [4.572, 2.184, 7.914], [4.268, 6.929, 12.01], [8.938, 7.068, 8.57], [7.246, 3.088, 6.22], [4.482, 1.883, 6.324], [7.182, 4.684, 6.503], [8.014, 5.772, 10.782], [2.4, 1.206, 9.003], [0.291, 10.341, 7.984], [3.583, 8.041, 5.867], [9.866, 8.601, 6.277], [5.073, 6.066, 6.431], [10.054, 2.414, 5.921], [5.101, 7.529, 17.309], [2.034, 5.587, 12.077], [3.92, 1.757, 9.331], [4.506, 4.438, 12.312], [5.875, 2.416, 5.64], [7.478, 7.368, 6.469], [3.532, 6.531, 6.471], [8.811, 2.454, 8.551], [4.611, 8.107, 13.034], [6.568, 6.095, 7.006], [8.673, 3.632, 9.623], [2.176, 9.572, 10.614], [5.301, 1.262, 14.329], [2.935, 6.519, 7.992], [3.505, 5.194, 10.014], [10.207, 0.818, 5.583], [3.209, 9.513, 6.455], [7.947, 5.598, 15.583], [10.069, 8.574, 11.716], [8.061, -0.093, 17.609], [1.942, 0.726, 12.874], [9.031, 1.147, 9.467], [2.65, 5.409, 5.658], [6.499, 6.269, 8.627], [4.453, 0.266, 9.784], [4.184, 0.282, 6.079], [2.167, 3.931, 6.198], [0.958, 5.6, 9.655], [8.343, 9.506, 8.096], [10.048, 2.59, 7.531], [7.678, 6.788, 9.601], [3.853, 2.662, 10.663], [9.527, 10.202, 8.993], [8.336, 1.954, 15.91], [0.786, 3.398, 5.495], [3.608, 5.563, 11.583], [2.145, 9.795, 12.243], [9.961, 9.372, 10.306], [3.57, 9.271, 12.726], [0.636, 5.675, 11.237], [2.064, 4.099, 7.833], [2.959, 10.191, 9.372], [8.652, 8.775, 12.465], [1.741, 9.798, 5.859], [8.632, 4.327, 11.09], [8.673, 8.107, 7.301], [3.147, 9.31, 8.057], [10.316, 7.013, 11.47], [6.138, 8.494, 12.79], [7.218, 8.976, 11.698], [3.262, 2.797, 5.794], [2.335, 5.307, 8.904], [7.145, 8.088, 10.354], [7.001, 10.445, 11.166], [3.977, 2.899, 12.272], [10.161, 4.463, 11.653], [0.245, 10.005, 6.393], [4.45, 1.753, 23.317], [3.708, 2.17, 18.157], [2.783, 2.958, 13.393], [2.009, 1.752, 23.377], [4.482, 0.406, 19.167], [3.158, 3.502, 22.952], [9.658, 7.001, 21.363], [4.446, 6.806, 19.17], [0.57, 5.251, 21.853], [9.699, 8.757, 23.313], [7.474, 6.901, 17.993], [3.549, 5.206, 18.018], [5.749, 5.191, 19.709], [2.8, 7.782, 18.877], [11.055, 1.658, 19.637], [9.698, 1.756, 23.316], [7.257, 1.754, 23.37], [3.157, 0.002, 22.951], [6.938, 0.004, 21.552], [5.456, 8.777, 19.666], [8.404, 3.503, 22.944], [6.851, 8.818, 18.137], [2.009, 8.75, 23.376], [0.572, 1.753, 21.847], [9.661, 0.01, 21.359], [4.342, 3.73, 16.883], [4.106, 8.986, 16.176], [8.478, 4.768, 19.012], [5.577, 5.187, 15.995], [4.432, 7.83, 14.623], [3.158, 7.0, 22.953], [6.63, 0.376, 14.315], [9.229, 6.798, 19.192], [5.82, 5.254, 21.843], [6.934, 3.504, 21.553], [8.405, 7.003, 22.945], [6.327, 3.257, 17.464], [7.166, 3.703, 15.633], [4.41, 0.004, 21.365], [10.831, -0.162, 17.676], [7.258, 5.254, 23.368], [4.451, 8.756, 23.322], [1.776, 1.708, 17.604], [4.409, 7.008, 21.366], [6.932, 3.462, 19.305], [8.407, 0.004, 22.942], [1.686, 0.003, 21.561], [0.573, 8.751, 21.846], [10.833, 5.338, 19.758], [10.079, 3.483, 19.25], [10.348, 7.029, 17.581], [5.82, 1.753, 21.844], [8.368, 8.763, 19.49], [2.788, 2.969, 15.873], [8.532, 2.09, 19.227], [1.684, 3.504, 21.566], [2.011, 5.251, 23.384], [4.454, 5.254, 23.32], [9.752, 9.546, 15.137], [7.259, 8.754, 23.371], [2.626, 0.0, 18.666], [10.88, 8.876, 19.726], [9.655, 3.51, 21.36], [4.407, 3.508, 21.363], [9.699, 5.253, 23.324], [5.462, 2.681, 15.124], [1.686, 6.998, 21.564], [9.46, 0.053, 19.221], [5.82, 8.755, 21.847], [8.03, -0.257, 15.612], [4.993, 1.737, 12.79], [6.936, 7.005, 21.554], [5.231, -0.328, 17.437], [1.629, 4.618, 14.638], [6.641, 6.642, 16.36], [7.515, 1.702, 11.798], [4.01, 0.451, 14.952], [0.806, 8.972, 12.662], [7.739, 3.627, 12.218], [1.624, 9.047, 18.485], [7.023, 8.487, 15.994], [1.409, 0.932, 15.686], [10.008, 5.882, 15.236], [2.492, 1.482, 14.426], [0.66, 3.333, 17.597], [8.497, 2.594, 14.56], [2.11, 8.869, 16.468], [1.604, 5.9, 17.641], [0.683, -0.624, 15.988], [5.837, 1.75, 19.768]]}, "run_times": ["melt and quench of 2 cells with the learned potential PET-MAD, 64 runs (162 atoms): 2,296 to 6,358 s each on 4 vCPUs (AMD EPYC, Intel Xeon).", "r²SCAN relaxation, 126 runs (162 atoms): 115 to 1,462 s each on 16 vCPUs (AMD EPYC, Intel Xeon).", "HSE06 single point, 4 runs (162 atoms): 617 to 666 s each on 16 vCPUs (AMD EPYC)."]}